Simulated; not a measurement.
{"formula": "LaSc2Au3", "space_group": "P4/mmm", "property": "magnetic ground state among collinear orders", "method": {"name": "r²SCAN", "program": "dft", "known_error": "On metals with no moment on V to Ni or in an f shell in our tests, it told rightly whether a magnet has a net moment or is an antiferromagnet in 4 of 7, gave moments to 7 of 18 that have no magnetic order, and made weak magnets' moments several times too large. Its competing phases and elements may have used any of our builds. Put on one zero, their energies agreed within 0.13 meV per atom in nine of ten, but about one magnetic run in fifty ended in another state."}, "notes": ["The moments are spins alone, and a site's is that within a sphere whose radius is about 0.4 of its atom's shortest bond.", "The polarisation is averaged over about 0.1 eV.", "The values leave out spin–orbit coupling."], "caution": "Some of these results are doubtful; see the notes after them.", "structure": {"cell": {"a": 3.477, "c": 10.656}, "sites": [["La", "1a", 0, 0, 0], ["Sc", "2g", 0, 0, 0.3455], ["Au", "1d", 0.5, 0.5, 0.5], ["Au", "2h", 0.5, 0.5, 0.2081]], "relaxed_in": "r²SCAN", "starting_structure": "a calculated one from the Alexandria database"}, "values": {"magnetic_order": "ferromagnetic", "kind_of_order_is_decided_in_this_method": false, "net_moment_μB_per_formula_unit": 0.13, "magnetisation_T": 0.012, "site_moments_μB": {"La": 0.07}, "spin_polarisation_at_fermi_level_percent": 5, "list_of_orders": [{"order": "spins opposed in all of the La–La pairs at 10.66 Å", "energy_meV_per_magnetic_atom": -3.4}, {"order": "parallel spins", "energy_meV_per_magnetic_atom": -3.2}, {"order": "no moments", "energy_meV_per_magnetic_atom": 0}]}, "ground_state": {"method": "r²SCAN", "program": "dft", "energy_above_hull_meV_per_atom": 29}, "notes_on_the_results": {"notes": ["By their coarse meshes of k-points, the list's energies can be several meV off.", "The magnetic order is undecided, since the lowest states are too close to rank with confidence. The values are for one of them. DFT often gives a metal weak moments that the real one lacks, so this one's may not be real.", "This is the lowest state found from eight collinear starts. The list's distances and energies, per La, are from rougher runs with fewer k-points, on the structure relaxed from parallel spins. With the full k-points, and relaxed only where that promised a gain, the best other state lies 0.3 meV per La higher."]}}